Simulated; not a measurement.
{"formula": "Y2RuCu", "space_group": "P4/mmm", "property": "Mössbauer parameters", "of": {"nucleus": "99Ru"}, "method": {"name": "r²SCAN", "program": "our DFT code", "known_error": "In our tests its isomer shifts missed 11 measured ones by 0.06 mm/s on average, of a range of 1.9."}, "notes": ["The parameters are for atoms at rest. Velocities are for the γ ray of 89.4 keV. The coupling is eQVzz, for the excited level's tabulated quadrupole moment Q of +231 mb (Stone, IAEA, INDC(NDS)-0833, 2021).", "The isomer shift is against Ru metal, from the density at the nucleus by a straight line that is fitted to the measured shifts of 11 sites. Four of those are complex ions, which we calculated in salts of our own choice. We haven't compared this nucleus's calculated couplings with measured ones."], "structure": {"cell": {"a": 3.416, "c": 6.95}, "sites": [["Y", "2g", 0, 0, 0.2394], ["Ru", "1c", 0.5, 0.5, 0], ["Cu", "1d", 0.5, 0.5, 0.5]], "relaxed_in": "r²SCAN", "starting_structure": "a calculated one from the Open Quantum Materials Database"}, "values": {"sites": {"Ru": {"isomer_shift_mm_per_s": -0.08, "quadrupole_coupling_mm_per_s": 0.34, "Vzz_1e21_V_per_m2": 4.42, "asymmetry": 0, "Vzz_axis": "along c"}}}, "ground_state": {"method": "r²SCAN", "program": "our DFT code", "energy_above_hull_meV_per_atom": 0, "magnetic_order": "none"}, "notes_on_the_results": {"notes": ["By Löwdin's projections, Ru's d orbitals hold 7.55 electrons, and dxy + dx²−y² − (dxz + dyz)/2 − dz² is −0.09, with z along the axis of Vzz. These counts move charge from anions to cations, so they compare only between sites with like neighbours, and to about 0.03 electron. A positive imbalance makes Vzz more positive, but uneven p orbitals, which aren't counted, often outweigh it.", "The remaining notes are on the crystal's structure and ground state.", "An estimate puts this formula's other structure higher. It rests on a stored DFT result in VASP's r²SCAN, shifted by a fit to the scale of our DFT code's r²SCAN. Only the shift depends on a structure that a learned potential relaxed."]}, "run_times": {"this_property": ["Our DFT code, r²SCAN single point with electric field gradients (4 atoms, 12,500 k-points): 18 s on 16 vCPUs (AMD EPYC).", "Our DFT code, r²SCAN single point with electric field gradients (4 atoms, 4,624 k-points): 25 s on 4 vCPUs (AMD EPYC).", "Our DFT code, r²SCAN single point (4 atoms, 2,560 k-points): 21 s on 4 vCPUs (AMD EPYC).", "Together these used 7.9 vCPU-minutes."]}}